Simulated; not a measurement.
{"formula": "TlMnScS3", "space_group": "Cmcm", "property": "refractive index and optical absorption", "method": {"name": "r²SCAN by independent particles, moved to HSE06's gap, without excitons, local fields, phonons or spin–orbit coupling", "program": "dft", "known_error": "We have no test on magnets, and in our tests on 54 other crystals with direct gaps over 1.2 eV, it missed the refractive index measured below the gap by 3% on average."}, "notes": ["In a magnet one shift for all transitions is crude, and those within an ion's own shell, which colour many such crystals, are missing. If p, d or f levels of Tl form a band edge, spin–orbit coupling mixes them, which can brighten a weak or forbidden transition, though not one that parity forbids, and can shrink the spread between polarisations.", "The onsets share the error of HSE06's gap. In our tests on 44 magnetic insulators of 3d metals, HSE06 missed the measured gap, mostly an edge of absorption, by 0.7 eV on average, and was usually too wide.", "The remaining notes are on the crystal's structure and ground state.", "r²SCAN can choose the wrong magnetic order, or give one to a crystal that really has none."], "caution": "Some of these results are doubtful; see the notes after them.", "values": {"refractive_index_at_long_wavelengths": 2.6, "electronic_permittivity": 6.75, "refractive_index_at_589_nm": 2.84, "refractive_index_at_589_nm_by_polarisation": {"along a": 2.87, "along b": 2.72, "along c": 2.91}, "birefringence_at_long_wavelengths": 0.113, "birefringence_at_589_nm": 0.193, "abbe_number": null, "onset_of_direct_absorption_at_1_per_μm_eV": 2.69, "onset_above_band_gap_eV": 0.31, "onset_of_direct_absorption_at_10_per_μm_eV": 2.89, "direct_absorption_at_589_nm_per_μm": 0, "efficiency_of_an_ideal_solar_cell_0.5_μm_thick_by_direct_absorption_percent": 8.4}, "structure": {"cell": {"a": 3.812, "b": 14.134, "c": 10.205}, "sites": [["Tl", "4c", 0, 0.2634, 0.25], ["Mn", "4c", 0, 0.5486, 0.25], ["Sc", "4a", 0, 0, 0], ["S", "4c", 0, 0.9475, 0.25], ["S", "8f", 0, 0.3783, 0.5459]], "relaxed_in": "r²SCAN", "starting_structure": "a calculated one from the Alexandria database"}, "ground_state": {"method": "r²SCAN", "program": "dft", "energy_above_hull_meV_per_atom": 43, "magnetic_order": "antiferromagnetic"}, "notes_on_the_results": {"notes": ["Every transition is moved up by 0.95 eV, which makes the least direct gap 2.50 eV, as in HSE06. The band gap in HSE06 is 2.38 eV, and without phonons nothing is absorbed between the two.", "The transition across r²SCAN's least direct gap is forbidden or nearly so: its Kane energy 2|p|²/m is under 0.01 eV. The first transition at that point whose mean Kane energy is 1 eV or more lies 1.77 eV higher.", "Some polarisation reaches 1 per μm at 2.64 eV, and at 2.75 eV all of them do, a spread of 0.11 eV. By axis, it is first reached at 2.74 eV along a, 2.71 eV along b and 2.64 eV along c.", "Up to 9 eV, the mean ε₂, smoothed by 0.1 eV, has peaks of 7.4 at 3.6 eV and 8.4 at 6.0 eV.", "The mean index rises by 0.2754 from 656 to 486 nm, for an Abbe number of 6.7, which doesn't count, since the crystal absorbs at or near those wavelengths.", "Sunlight (AM1.5G) offers 7.8 mA/cm² above the band gap of 2.38 eV, of which a film 500 nm thick on a mirror, with no reflection at its front, absorbs 4.4 by direct transitions. With only the radiative loss of a perfect absorber with that gap, a film's efficiency would be 8.4%.", "The order of its spins splits polarisations that the given structure makes alike, so the spread of the onsets is unsure, and the birefringence may owe something to that order.", "The remaining notes are on the crystal's structure and ground state.", "Without a U, the gap in r²SCAN of a compound with moments on an open d shell can be several times too narrow."]}, "run_times": {"this_property": ["HSE06 single point with band energies (24 atoms, 12 k-points, bands at 10 k-points, spin-polarised): 98 s on 16 vCPUs (Intel Xeon).", "r²SCAN single point with independent-particle optics (24 atoms, 72 k-points, 256 bands, k·p interpolation between the k-points, spin-polarised): 6.3 min on 16 vCPUs (Intel Xeon).", "r²SCAN single point with independent-particle optics (24 atoms, 72 k-points, 1 k-point for the optics, 81 empty bands, spin-polarised): 57 s on 16 vCPUs (Intel Xeon).", "Together these used 2.4 vCPU-hours."]}}